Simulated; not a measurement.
{"formula": "Sr2MgIrGa2", "space_group": "Ibam", "property": "electric field gradients and quadrupole couplings", "method": {"name": "r²SCAN", "program": "dft", "known_error": "These runs use's own PAW data, which differ from the ground state's."}, "notes": ["The gradients are for atoms at rest. Vzz is the tensor's principal value of largest size. A coupling is the size of eQVzz/h, for the isotope's tabulated quadrupole moment Q (Stone, IAEA, INDC(NDS)-0833, 2021).", "Spin–orbit coupling is left out, which can move the gradients at and beside Ir. In our tests it moved some heavy elements' by next to nothing, and Bi's in Bi₂Se₃ by over half."], "caution": "Some of these results are doubtful; see the notes after them.", "structure": {"cell": {"a": 6.272, "b": 15.36, "c": 6.263}, "sites": [["Sr", "8j", 0.247, 0.1637, 0], ["Mg", "4a", 0, 0, 0.25], ["Ir", "4b", 0.5, 0, 0.25], ["Ga", "8j", 0.219, 0.4062, 0]], "relaxed_in": "r²SCAN", "starting_structure": "a calculated one from the Alexandria database"}, "values": {"sites": {"Sr": {"Vzz_1e21_V_per_m2": 3.03, "asymmetry": 0.65, "isotope": "87Sr", "quadrupole_coupling_size_MHz": 22.3, "highest_NQR_line_MHz": 3.59}, "Mg": {"Vzz_1e21_V_per_m2": 0.8, "asymmetry": 0.0, "isotope": "25Mg", "quadrupole_coupling_size_MHz": 3.84, "highest_NQR_line_MHz": 1.15}, "Ir": {"Vzz_1e21_V_per_m2": 3.34, "asymmetry": 0.49, "Vzz_axis": "along a", "isotope": "191Ir", "quadrupole_coupling_size_MHz": 66.0, "highest_NQR_line_MHz": 34.3}, "Ga": {"Vzz_1e21_V_per_m2": 5.29, "asymmetry": 0.35, "isotope": "69Ga", "quadrupole_coupling_size_MHz": 21.9, "highest_NQR_line_MHz": 11.1}}}, "ground_state": {"method": "r²SCAN", "program": "dft", "energy_above_hull_meV_per_atom": 71, "magnetic_order": "none"}, "notes_on_the_results": {"notes": ["By Löwdin's projections in the DFT code, Ir's d orbitals hold 8.12 electrons, and dxy + dx²−y² − (dxz + dyz)/2 − dz² is −0.11, with z along the axis of Vzz. These counts move charge from anions to cations, so they compare only between sites with like neighbours, and to about 0.03 electron. A positive imbalance makes Vzz more positive, but uneven p orbitals, which aren't counted, often outweigh it.", "The gradient at Ir is less sure than the known error says.", "At Sr, Mg and Ga, a coarser mesh of k-points may change the gradient by up to a quarter, or by 0.04 × 10²¹ V/m² where it is small."]}, "run_times": {"this_property": ["r²SCAN single point with electric field gradients (12 atoms, 600 k-points): 1.9 min on 4 vCPUs (Intel Xeon).", "r²SCAN single point with electric field gradients on a coarser k-mesh as a check (12 atoms, 288 k-points): 42 s on 4 vCPUs (Intel Xeon).", "r²SCAN single point (12 atoms, 288 k-points): 14 s on 16 vCPUs (AMD EPYC).", "Together these used 14 vCPU-minutes."]}}